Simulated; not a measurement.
{"formula": "Ag2PdBr4", "space_group": "Cmce", "property": "effective masses", "method": {"name": "r²SCAN+rVV10 without spin–orbit coupling or phonons, as the bare bands' conductivity masses, averaged over each edge's carriers at 300 K", "program": "The DFT code and BoltzTraP2 26.3.1"}, "notes": ["A carrier's mass is the harmonic mean over directions.", "The distance to the next band is the least at one k-point, among the states within 0.1 eV of the edge.", "Coordinates of k are in the reciprocal axes of the conventional cell.", "The remaining notes are on the crystal's structure and ground state.", "r²SCAN+rVV10 puts Cu's and Ag's filled d levels too high, so such a compound's gap is typically 1 to 2 eV too narrow, and can close."], "caution": "Some of these results are doubtful; see the notes after them.", "structure": {"cell": {"a": 10.715, "b": 8.251, "c": 8.186}, "sites": [["Ag", "8e", 0.25, 0.232, 0.25], ["Pd", "4a", 0, 0, 0], ["Br", "8d", 0.2298, 0, 0], ["Br", "8f", 0, 0.2013, 0.7783]], "relaxed_in": "r²SCAN+rVV10", "starting_structure": "a calculated one from the Open Quantum Materials Database"}, "values": {"electron_mass_mₑ": 2.0, "electron_masses_by_direction_mₑ": {"along b": 1.8, "along c": 1.9, "along a": 2.4}, "electron_density_of_states_mass_mₑ": 3.1, "effective_density_of_conduction_states_at_300_K_per_cm3": 1.4e+20, "conduction_bottom_at": "near k = (0, 0.57, 0)", "distance_to_the_next_conduction_band_eV": 0.0, "hole_mass_mₑ": 0.78, "hole_masses_by_direction_mₑ": {"along a": 0.52, "along c": 0.98, "along b": 1.1}, "hole_density_of_states_mass_mₑ": 1.0, "effective_density_of_valence_states_at_300_K_per_cm3": 2.7e+19, "valence_top_at": "Γ", "distance_to_the_next_valence_band_eV": 0.2}, "ground_state": {"method": "r²SCAN+rVV10", "program": "dft", "energy_above_hull_meV_per_atom": 15, "magnetic_order": "none"}, "notes_on_the_results": {"notes": ["The gap of these bands, 0.70 eV, is well under HSE06's with spin–orbit coupling, 1.64, so their edges may be other states than the real ones, or have other shapes."], "on_the_method": {"known_error": "These bands' gap is far from HSE06's, which our tests don't cover, and a light band's mass can then be off by a factor of two or more."}}, "run_times": {"this_property": ["r²SCAN+rVV10 single point with band energies, 6 runs (14 atoms, 60 k-points): from 16 s (bands at 22 k-points) to 64 s (bands at 208 k-points) on 16 vCPUs (Intel Xeon), summing to 3.8 min.", "r²SCAN+rVV10 single point with band energies (14 atoms, 60 k-points, bands at 1 k-point): 30 s on 4 vCPUs (Intel Xeon).", "BoltzTraP2, band interpolation and Boltzmann transport (14 atoms, 4 bands, 470 irreducible k-points): 8 s on 4 vCPUs (Intel Xeon).", "Together these used 64 vCPU-minutes."]}}